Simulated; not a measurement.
{"series": "surface segregation, as the face changes (dopant: Te; crystal: Ge; cover: none)", "what_changes": "the face", "about": "These values are gathered from the members' own records, and the series may have further members that aren't given here. A pair of members is compared in the methods that have both. The methods disagree on it if two put it in opposite orders, each by more than any stated margin, and it's otherwise too close to tell if one is within that margin. Signs are counted likewise. A percentage is null where the mean size is within the margin. Agreement between methods doesn't show that they're right.", "quantities": [{"quantity": "the segregation energy from a deep layer to the lowest site in the outermost layer of the atoms that it replaces, with any cover left in place, in eV", "methods_and_checks": ["Plane-wave PAW DFT on slabs in the DFT code, with no zero-point terms. The structures were relaxed with r²SCAN+rVV10, and any other method is a single point on those. This sort of step missed our check against measurements. Against 6 measured segregation enthalpies on Si(001) and Ge(001), r²SCAN+rVV10 was off by 0.29 eV on average (53% of their mean size), and too low in 4. On the same structures the error was 0.30 eV (53%) in HSE06-D3(BJ), 0.26 eV (47%) in rev-vdW-DF2, 0.28 eV (51%) in RPBE. Of 9 differences over 0.3 eV between those cases, r²SCAN+rVV10 had the right sign in 8, and was off by 0.39 eV (72%) on average. The references are all one laboratory's, from growth that may not have reached equilibrium, and no compound was checked. RPBE has no dispersion term, so can put a state that dispersion binds, as it does a large adsorbed molecule, far too high. The methods' agreement is therefore also counted without it. "], "members": [{"member": "(001)-2×1, in a cell of four dimers", "note": "Its own record lists a doubt.", "r²SCAN+rVV10": -3.27, "HSE06-D3(BJ)": -3.4, "rev-vdW-DF2": -2.79, "RPBE": -2.93}, {"member": "(111)-2×2 with adatoms", "note": "Its own record lists a doubt.", "r²SCAN+rVV10": -2.44, "HSE06-D3(BJ)": -2.36, "rev-vdW-DF2": -2.14, "RPBE": -2.28}], "agreement": {"margin": 0.03, "all methods but RPBE": {"on_each_member's_sign": {"agree": 2, "disagree": 0}, "on_each_pair's_order": {"agree": 1, "disagree": 0}}, "all methods": {"on_each_member's_sign": {"agree": 2, "disagree": 0}, "on_each_pair's_order": {"agree": 1, "disagree": 0}}, "HSE06-D3(BJ) against r²SCAN+rVV10": {"on_each_member's_sign": {"agree": 2, "disagree": 0}, "on_each_pair's_order": {"agree": 1, "disagree": 0}, "mean_difference": -0.025, "mean_absolute_difference_as_percent_of_the_mean_size": 3.7, "mean_absolute_difference_in_changes_between_members_as_percent_of_their_mean_size": 25.3}, "rev-vdW-DF2 against r²SCAN+rVV10": {"on_each_member's_sign": {"agree": 2, "disagree": 0}, "on_each_pair's_order": {"agree": 1, "disagree": 0}, "mean_difference": 0.39, "mean_absolute_difference_as_percent_of_the_mean_size": 13.7, "mean_absolute_difference_in_changes_between_members_as_percent_of_their_mean_size": 21.7}, "RPBE against r²SCAN+rVV10": {"on_each_member's_sign": {"agree": 2, "disagree": 0}, "on_each_pair's_order": {"agree": 1, "disagree": 0}, "mean_difference": 0.25, "mean_absolute_difference_as_percent_of_the_mean_size": 8.8, "mean_absolute_difference_in_changes_between_members_as_percent_of_their_mean_size": 21.7}}}, {"quantity": "the segregation energy from a deep layer to the lowest site in the second outermost layer of the atoms that it replaces, with any cover left in place, in eV", "methods_and_checks": ["Plane-wave PAW DFT on slabs in the DFT code, with no zero-point terms. The structures were relaxed with r²SCAN+rVV10, and any other method is a single point on those. This sort of step missed our check against measurements. Against 6 measured segregation enthalpies on Si(001) and Ge(001), r²SCAN+rVV10 was off by 0.29 eV on average (53% of their mean size), and too low in 4. On the same structures the error was 0.30 eV (53%) in HSE06-D3(BJ), 0.26 eV (47%) in rev-vdW-DF2, 0.28 eV (51%) in RPBE. Of 9 differences over 0.3 eV between those cases, r²SCAN+rVV10 had the right sign in 8, and was off by 0.39 eV (72%) on average. The references are all one laboratory's, from growth that may not have reached equilibrium, and no compound was checked. RPBE has no dispersion term, so can put a state that dispersion binds, as it does a large adsorbed molecule, far too high. The methods' agreement is therefore also counted without it. "], "members": [{"member": "(001)-2×1, in a cell of four dimers", "note": "Its own record lists a doubt.", "r²SCAN+rVV10": -1.69, "HSE06-D3(BJ)": -1.85, "rev-vdW-DF2": -1.48, "RPBE": -1.6}, {"member": "(111)-2×2 with adatoms", "note": "Its own record lists a doubt.", "r²SCAN+rVV10": -2.12, "HSE06-D3(BJ)": -2.03, "rev-vdW-DF2": -1.86, "RPBE": -2.01}], "agreement": {"margin": 0.03, "all methods but RPBE": {"on_each_member's_sign": {"agree": 2, "disagree": 0}, "on_each_pair's_order": {"agree": 1, "disagree": 0}}, "all methods": {"on_each_member's_sign": {"agree": 2, "disagree": 0}, "on_each_pair's_order": {"agree": 1, "disagree": 0}}, "HSE06-D3(BJ) against r²SCAN+rVV10": {"on_each_member's_sign": {"agree": 2, "disagree": 0}, "on_each_pair's_order": {"agree": 1, "disagree": 0}, "mean_difference": -0.035, "mean_absolute_difference_as_percent_of_the_mean_size": 6.6, "mean_absolute_difference_in_changes_between_members_as_percent_of_their_mean_size": 58.1}, "rev-vdW-DF2 against r²SCAN+rVV10": {"on_each_member's_sign": {"agree": 2, "disagree": 0}, "on_each_pair's_order": {"agree": 1, "disagree": 0}, "mean_difference": 0.235, "mean_absolute_difference_as_percent_of_the_mean_size": 12.3, "mean_absolute_difference_in_changes_between_members_as_percent_of_their_mean_size": 11.6}, "RPBE against r²SCAN+rVV10": {"on_each_member's_sign": {"agree": 2, "disagree": 0}, "on_each_pair's_order": {"agree": 1, "disagree": 0}, "mean_difference": 0.1, "mean_absolute_difference_as_percent_of_the_mean_size": 5.2, "mean_absolute_difference_in_changes_between_members_as_percent_of_their_mean_size": 4.7}}}]}